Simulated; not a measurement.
{"material": "amorphous SiO₂/largely crystalline HfO₂ with an oxide layer of 50% Rb and 50% Zr", "family": "dipole layers between amorphous silica and largely crystalline hafnia", "design": {"dopant": "Rb", "codopant": "Zr", "share": 50}, "added_cations_1e14_per_cm2": {"Rb": 3.63, "Zr": 3.63}, "method": "Learned potentials made this structure. NEP89 quenched the two films, and PET-MAD relaxed them, and then, with every mass set to 25 u, melted the middle of the stack at 5000 K, held it at 3200 K for 4.5 ps, cooled it to 1400 K in 9 ps and then to 100 K, and relaxed it. r²SCAN at 500 eV (PAW, Γ point, dipole correction) then relaxed it for up to 12 steps, towards 0.12 eV/Å. Atoms tagged 0 stayed where the potentials put them, and those tagged 2 moved as one body. The undoped stacks' and crystalline oxides' values were calculated beforehand in the DFT code, with the same PAW files. A threshold shift is the vacuum step of a blank, which is the same stack with a layer of HfO₂, less this stack's.", "check_against_measurements": "This method missed its check: for six elements, differences between mean shifts were 0.32 V off, where 0.25 was allowed and predicting no change gives 0.44. That supports a large change's direction, and not its size. The other quantities are unchecked. No measured shift was compared for Rb. No measured shift was compared for Zr.", "limits": "There is no silicon channel, gate metal or fixed charge, and the layer was put at the interface by hand. The potentials have no explicit long-range electrostatics. PET-MAD's energies favour large dipoles more than r²SCAN's do, so it probably exaggerates differences between layers. The slab's free faces can set its gap. The melt's height is fixed by an assumed volume for each oxide, which the added thickness mostly repeats.", "note": "This is one small glass. Its step scatters from glass to glass by 0.6 to 1.2 V, depending on the layer, so only the mean of many is a prediction. A state's shares are as the DFT code divides it among the atoms, and another division would give other shares.", "zero_of_the_shifts": "The blank only adds HfO₂ to HfO₂, which should shift nothing, yet its vacuum step lies 0.26 ± 0.05 V from that of the stack with no layer, for an unknown cause. So the zero of these shifts is unsure by about that much, and those from the blank were mostly more negative than the measured ones.", "threshold_shift_of_all_cells_V": {"mean": -1.13, "standard_error": 0.084, "cells": 127, "mean_from_the_stack_with_no_layer": -0.869}, "r2SCAN": {"vacuum_step_hafnia_less_silica_eV": 1.42, "slab_gap_eV": 2.699, "highest_filled_state_shares": {"O": 0.96, "Si": 0.0, "Hf": 0.04, "Rb": 0.0, "Zr": 0.0}, "lowest_empty_state_shares": {"O": 0.68, "Si": 0.29, "Hf": 0.0, "Rb": 0.02, "Zr": 0.01}, "threshold_shift_V": -2.418, "largest_force_left_eV_per_angstrom": 0.086, "dopants": {"Rb": {"effective_coordination_number": 6.5, "oxygen_bond_angstrom": 2.885, "share_of_its_oxygens_on_Si": 0.5, "share_of_its_oxygens_on_Hf": 0.57}, "Zr": {"effective_coordination_number": 4.72, "oxygen_bond_angstrom": 2.039, "share_of_its_oxygens_on_Si": 0.53, "share_of_its_oxygens_on_Hf": 0.41}}, "Si_O_Si_bridges": 42, "oxygens_on_one_Si": 12, "O_O_bonds": 0}, "structure_from_the_learned_potentials": {"cell_angstrom": [10.5, 10.5, 30.0], "elements": "O O Si Si Si Si O Si O O O Si O O O O O O O O Si Si Si Si O O O O O O O Si O O O O O O Si O Si O O O Si Si Si Si O O Si Si Si O O O Si O O O O O O Si Si Si O O O O O O Hf O O O Hf O Hf O O Hf Hf O Hf O O O O Hf O Hf Hf O O O O O O O O O O O O O O O O Hf O O Hf Hf O Hf O O O O Hf Hf Hf O Hf Hf Hf Hf O O O O O O Hf O O O O Hf Hf O O Hf O Rb Zr O Zr O Zr O O Zr O Rb O O Rb O O Rb", "tags": "010000111110011101010010010000100010011011011011111011111011000100110000112111222221222122211122112221212111111212222112121212211211222112112121111111111111111111", "positions_angstrom": [[1.488, 1.186, 7.245], [3.327, 1.351, 10.191], [5.208, 3.607, 6.589], [2.001, 6.512, 8.81], [0.108, 1.765, 7.94], [2.524, 10.424, 7.019], [10.39, 4.486, 13.549], [0.521, 1.95, 15.653], [2.816, 3.076, 12.146], [3.345, 0.44, 12.63], [6.908, 3.797, 12.262], [10.142, 4.735, 8.24], [2.964, 9.984, 8.538], [9.168, 7.599, 9.806], [4.729, 9.826, 10.66], [6.749, 1.251, 11.604], [0.076, 7.246, 5.446], [8.535, 10.375, 13.159], [6.92, 10.474, 6.458], [5.755, 9.823, 13.018], [5.449, 0.636, 6.792], [6.545, 5.991, 6.731], [6.307, 5.274, 11.873], [3.738, 6.014, 6.454], [5.057, 3.62, 8.206], [6.79, 3.48, 9.823], [7.717, 6.801, 5.975], [5.443, 2.107, 6.112], [2.614, 6.814, 5.622], [1.752, 9.341, 6.088], [2.258, 7.152, 10.287], [5.653, 4.68, 9.269], [9.348, 0.839, 7.431], [1.266, 7.563, 7.814], [7.44, 9.156, 11.153], [9.539, 5.99, 7.419], [3.376, 6.123, 8.039], [1.048, 8.756, 12.252], [8.988, 6.167, 10.609], [9.103, 8.836, 6.561], [4.319, 9.704, 12.245], [0.384, 1.863, 9.49], [10.342, 3.314, 7.459], [8.971, 2.315, 11.136], [7.373, 2.701, 11.132], [9.23, 7.217, 6.375], [2.615, 1.577, 11.673], [7.166, 10.296, 12.297], [5.089, 5.246, 10.68], [9.224, 4.872, 9.61], [10.177, 1.287, 10.801], [4.172, 0.146, 9.417], [2.108, 7.558, 11.921], [7.408, 6.126, 11.059], [9.885, 6.349, 11.879], [8.025, 7.14, 13.916], [6.867, 6.208, 14.54], [7.96, 9.428, 8.655], [0.946, 1.138, 11.826], [9.685, 10.264, 10.492], [6.523, 4.466, 6.163], [3.907, 4.44, 6.026], [3.986, 0.092, 6.272], [8.642, 9.093, 10.073], [1.427, 7.761, 6.197], [8.323, 10.082, 7.229], [2.21, 4.944, 15.393], [1.939, 6.285, 12.884], [5.176, 6.732, 6.264], [1.083, 5.178, 8.85], [6.45, 5.825, 8.382], [5.37, 0.556, 8.411], [7.841, 1.718, 20.502], [9.294, 8.931, 17.817], [7.54, 4.108, 22.732], [9.691, 2.79, 15.92], [5.906, 2.009, 18.055], [9.891, 5.747, 15.91], [7.541, 7.889, 24.111], [0.546, 6.642, 22.529], [4.041, 4.114, 22.741], [5.791, 5.225, 23.015], [4.039, 7.892, 24.117], [1.905, 2.417, 20.098], [5.791, 10.481, 23.023], [0.541, 4.113, 22.741], [9.29, 1.343, 24.504], [4.518, 3.012, 19.3], [2.29, 1.348, 24.511], [4.04, 2.644, 24.135], [5.791, 1.345, 24.501], [7.564, 5.381, 20.095], [6.169, 7.035, 17.78], [2.255, 5.129, 20.915], [2.291, 9.04, 24.548], [2.291, 3.793, 24.554], [6.96, 3.016, 16.856], [1.532, 2.098, 16.905], [9.287, 3.788, 24.553], [0.544, 9.367, 22.731], [4.033, 1.395, 22.548], [7.417, 0.795, 18.745], [2.289, 6.598, 24.494], [9.811, 2.43, 20.161], [7.539, 1.39, 22.546], [9.413, 5.101, 20.831], [1.074, 10.385, 18.479], [4.039, 0.311, 18.882], [5.683, 5.228, 20.847], [8.558, 4.243, 16.652], [9.167, 10.448, 20.692], [4.029, 6.643, 22.53], [0.602, 0.827, 20.215], [0.543, 7.89, 24.116], [5.793, 9.036, 24.543], [2.291, 10.486, 23.029], [7.541, 9.363, 22.725], [4.62, 1.527, 16.636], [6.381, 8.968, 17.797], [4.039, 9.368, 22.731], [2.916, 0.723, 17.282], [0.541, 2.643, 24.136], [3.873, 1.395, 20.478], [9.292, 6.593, 24.483], [0.612, 4.086, 19.943], [9.291, 5.224, 23.015], [2.29, 5.23, 23.02], [3.898, 4.888, 19.752], [1.367, 2.307, 14.325], [5.794, 3.79, 24.554], [10.164, 4.476, 18.179], [2.332, 0.056, 20.975], [5.789, 6.596, 24.482], [0.542, 1.395, 22.548], [7.541, 2.641, 24.132], [5.834, 0.817, 20.877], [7.332, 7.41, 19.624], [9.29, 9.034, 24.541], [7.554, 4.827, 14.968], [7.88, 9.284, 19.036], [9.292, 10.48, 23.024], [4.486, 6.361, 18.547], [7.539, 6.637, 22.527], [1.127, 5.409, 17.0], [0.028, 8.318, 14.744], [5.518, 7.897, 9.36], [10.47, 9.882, 13.59], [7.204, 3.352, 19.666], [1.749, 4.175, 13.604], [1.341, 7.34, 17.331], [0.546, 9.092, 16.854], [3.592, 8.267, 12.335], [2.196, 4.69, 18.54], [9.882, 6.382, 13.939], [7.488, 5.488, 18.023], [5.5, 2.702, 14.443], [5.792, 5.91, 13.257], [6.032, 6.826, 15.767], [2.478, 7.994, 20.136], [2.426, 9.712, 16.2], [0.078, 0.343, 15.386], [3.497, 7.479, 15.117]]}, "structure_after_r2SCAN": {"cell_angstrom": [10.5, 10.5, 30.0], "elements": "O O Si Si Si Si O Si O O O Si O O O O O O O O Si Si Si Si O O O O O O O Si O O O O O O Si O Si O O O Si Si Si Si O O Si Si Si O O O Si O O O O O O Si Si Si O O O O O O Hf O O O Hf O Hf O O Hf Hf O Hf O O O O Hf O Hf Hf O O O O O O O O O O O O O O O O Hf O O Hf Hf O Hf O O O O Hf Hf Hf O Hf Hf Hf Hf O O O O O O Hf O O O O Hf Hf O O Hf O Rb Zr O Zr O Zr O O Zr O Rb O O Rb O O Rb", "tags": "010000111110011101010010010000100010011011011011111011111011000100110000112111222221222122211122112221212111111212222112121212211211222112112121111111111111111111", "positions_angstrom": [[1.488, 1.186, 7.245], [3.33, 1.341, 10.17], [5.208, 3.607, 6.589], [2.001, 6.512, 8.81], [0.108, 1.765, 7.94], [2.524, 10.424, 7.019], [10.412, 4.331, 13.418], [0.696, 1.635, 15.503], [2.898, 3.038, 12.086], [3.354, 0.401, 12.611], [6.874, 3.641, 12.269], [10.142, 4.735, 8.24], [2.964, 9.984, 8.538], [9.133, 7.547, 9.84], [4.742, 9.836, 10.651], [6.759, 1.142, 11.518], [0.076, 7.246, 5.446], [8.497, 10.244, 13.153], [6.92, 10.474, 6.458], [5.746, 9.779, 13.02], [5.449, 0.636, 6.792], [6.545, 5.991, 6.731], [6.285, 5.117, 11.9], [3.738, 6.014, 6.454], [5.057, 3.62, 8.206], [6.811, 3.446, 9.807], [7.717, 6.801, 5.975], [5.443, 2.107, 6.112], [2.614, 6.814, 5.622], [1.752, 9.341, 6.088], [2.315, 7.162, 10.249], [5.653, 4.68, 9.269], [9.348, 0.839, 7.431], [1.266, 7.563, 7.814], [7.405, 9.076, 11.135], [9.539, 5.99, 7.419], [3.376, 6.123, 8.039], [1.126, 8.61, 12.263], [8.98, 6.139, 10.7], [9.103, 8.836, 6.561], [4.325, 9.679, 12.236], [0.345, 1.825, 9.483], [10.342, 3.314, 7.459], [8.972, 2.249, 11.137], [7.371, 2.607, 11.105], [9.23, 7.217, 6.375], [2.623, 1.537, 11.66], [7.15, 10.22, 12.288], [5.069, 5.147, 10.701], [9.262, 4.883, 9.644], [10.19, 1.226, 10.816], [4.172, 0.146, 9.417], [2.204, 7.45, 11.911], [7.381, 5.999, 11.103], [9.781, 6.39, 12.028], [7.822, 7.112, 14.046], [6.819, 5.986, 14.596], [7.96, 9.428, 8.655], [0.993, 1.113, 11.761], [9.69, 10.196, 10.508], [6.523, 4.466, 6.163], [3.907, 4.44, 6.026], [3.986, 0.092, 6.272], [8.62, 9.052, 10.076], [1.427, 7.761, 6.197], [8.323, 10.082, 7.229], [2.389, 4.682, 15.325], [2.168, 6.086, 12.72], [5.176, 6.732, 6.264], [1.083, 5.178, 8.85], [6.45, 5.825, 8.382], [5.37, 0.556, 8.411], [8.043, 1.156, 20.444], [9.471, 8.423, 17.781], [7.765, 3.422, 22.661], [9.827, 2.413, 15.813], [6.167, 1.594, 17.948], [10.079, 5.365, 15.989], [7.766, 7.203, 24.04], [0.77, 5.957, 22.459], [4.265, 3.428, 22.671], [6.016, 4.539, 22.945], [4.264, 7.206, 24.046], [2.123, 1.812, 19.978], [6.016, 9.795, 22.953], [0.766, 3.427, 22.671], [9.515, 0.657, 24.433], [4.738, 2.434, 19.257], [2.514, 0.662, 24.44], [4.265, 1.958, 24.064], [6.016, 0.659, 24.431], [7.782, 4.861, 20.096], [6.267, 6.535, 17.894], [2.433, 4.471, 20.867], [2.516, 8.354, 24.477], [2.515, 3.107, 24.484], [7.093, 2.691, 16.695], [1.699, 1.696, 16.766], [9.512, 3.103, 24.482], [0.768, 8.681, 22.661], [4.258, 0.709, 22.478], [7.623, 0.31, 18.631], [2.514, 5.912, 24.424], [10.023, 1.854, 20.143], [7.764, 0.705, 22.475], [9.641, 4.51, 20.759], [1.24, 9.924, 18.385], [4.189, -0.281, 18.773], [5.911, 4.591, 20.796], [8.759, 3.852, 16.669], [9.347, 9.867, 20.597], [4.253, 5.957, 22.46], [0.818, 0.258, 20.2], [0.767, 7.204, 24.045], [6.018, 8.35, 24.472], [2.516, 9.8, 22.958], [7.766, 8.677, 22.654], [4.778, 1.12, 16.602], [6.563, 8.441, 17.762], [4.264, 8.682, 22.661], [3.062, 0.3, 17.235], [0.765, 1.958, 24.065], [4.118, 0.746, 20.391], [9.517, 5.907, 24.412], [0.812, 3.485, 19.88], [9.515, 4.538, 22.944], [2.515, 4.544, 22.949], [4.102, 4.298, 19.777], [1.498, 2.182, 14.223], [6.018, 3.104, 24.483], [10.35, 3.952, 18.113], [2.545, -0.56, 20.897], [6.014, 5.91, 24.411], [0.767, 0.709, 22.478], [7.765, 1.956, 24.061], [6.076, 0.149, 20.772], [7.499, 6.911, 19.642], [9.514, 8.348, 24.47], [7.869, 4.748, 14.843], [8.054, 8.783, 19.006], [9.517, 9.794, 22.954], [4.605, 5.873, 18.685], [7.764, 5.951, 22.457], [1.355, 4.97, 17.001], [-0.034, 7.886, 14.777], [5.386, 7.699, 9.708], [10.338, 9.424, 13.61], [7.45, 2.806, 19.563], [1.794, 4.079, 13.52], [1.549, 6.902, 17.346], [0.724, 8.621, 16.84], [3.673, 8.204, 12.289], [2.403, 4.168, 18.482], [9.584, 5.997, 14.123], [7.658, 5.028, 18.026], [5.21, 2.69, 14.528], [5.753, 5.667, 13.314], [5.945, 6.224, 15.9], [2.462, 7.322, 20.181], [2.547, 9.326, 16.111], [0.281, 0.03, 15.174], [3.616, 7.183, 15.021]]}, "run_times": ["melt and quench of 2 cells with the learned potential PET-MAD, 64 runs (162 atoms): 2,123 to 4,220 s each on 4 vCPUs (AMD EPYC, Intel Xeon).", "r²SCAN relaxation, 127 runs (162 atoms): 100 to 1,238 s each on 16 vCPUs (AMD EPYC, Intel Xeon).", "HSE06 single point, 4 runs (162 atoms): 411 to 592 s each on 16 vCPUs (AMD EPYC)."]}